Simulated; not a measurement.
{"formula": "Ba3Al2N4", "space_group": "Pnna", "property": "large polarons", "method": {"name": "r²SCAN, by Fröhlich's model and Feynman's solution of it, from the band masses, the Born charges and the vibrations at Γ", "program": "dft", "known_error": "In our tests on six simple semiconductors and halides, the electrons' coupling lay within 20% of the value that follows from measurements in five (listed by Devreese, arXiv:cond-mat/0004497) and was half of it in CuCl (whose measured phonon we took from memory), and holes, edges of d or f bands and compounds of Pb, Bi or Po weren't tested."}, "notes": ["Masses are in electron masses, at the polar phonons' energy from each band edge, and α is the Fröhlich coupling. The model leaves out short-range forces, which can trap a carrier whatever its α.", "Here k is in the reciprocal vectors of the cell that is given.", "The remaining notes are on the crystal's structure and ground state.", "The gap in r²SCAN is typically 20 to 30% too narrow, by our tests."], "structure": {"cell": {"a": 6.208, "b": 10.192, "c": 10.07}, "sites": [["Ba", "4c", 0.25, 0, 0.0925], ["Ba", "8e", 0.1174, 0.156, 0.4144], ["Al", "4c", 0.25, 0, 0.7682], ["Al", "4d", 0.6736, 0.25, 0.25], ["N", "8e", 0.0354, 0.0991, 0.6721], ["N", "8e", 0.1436, 0.6452, 0.633]], "relaxed_in": "r²SCAN", "starting_structure": "a calculated one from the Materials Project"}, "values": {"electron_frohlich_coupling": 2.04, "electron_polaron_binding_meV": 80, "electron_polaron_mass_m_e": 0.85, "hole_frohlich_coupling": null, "hole_polaron_binding_meV": null, "hole_polaron_mass_m_e": null, "mean_longitudinal_polar_phonon_meV": 38}, "ground_state": {"method": "r²SCAN", "program": "dft", "energy_above_hull_meV_per_atom": 0, "magnetic_order": "none"}, "notes_on_the_results": {"notes": ["ε∞ is 5.95 and ε₀ is 28.7, and 1/ε∞ − 1/ε₀, as a mean over directions, is 0.132. The longitudinal polar modes that screen most lie between 13 and 87 meV. One mean stands for them only roughly.", "Electrons, at Γ: the conductivity mass is 0.55, and α uses ⟨√m⟩² = 0.58. Summed over the polar modes, α is 2.04, and with a mean phonon of 38 meV the length √(ħ/2mω) is 13.2 Å. The polaron is bound by 79.8 meV, and its mass is 0.85.", "Holes, at a point near k = (0, 0, 0.33): the conductivity mass is 1.7, and α uses ⟨√m⟩² = 2.0. Summed over the polar modes, α is 3.95, and with a mean phonon of 37 meV the length √(ħ/2mω) is 7.3 Å. The polaron is bound by 154 meV, and its mass is 5.4. With the band's anisotropy, the coupling is taken to add to the polaron's mass as α = 4.50 would in a round band. By direction and band, the masses run from about 1.1 to 5.3 or more, so one mass stands for them only roughly. None of these numbers for the holes counts as a value, since in r²SCAN another valley at the zone-boundary point k = (0, 0.5, 0.5), or a flat stretch of the band, lies within 0.05 eV of their edge, and the model leaves that out."]}, "run_times": {"this_property": ["r²SCAN DFPT Γ-point phonons, permittivity and Born charges with their ground state (36 atoms, 24 k-points, further k-points of its own for the field's response): 2.8 min on 16 vCPUs (AMD EPYC).", "r²SCAN DFPT Γ-point phonons with their ground state (36 atoms, 90 k-points): 4.6 min on 16 vCPUs (AMD EPYC).", "r²SCAN single point with band energies, 2 runs (36 atoms, 16 k-points): 23 s (bands at 56 k-points) and 38 s (bands at 105 k-points) on 16 vCPUs (AMD EPYC).", "r²SCAN single point with band energies, 2 runs (36 atoms, 16 k-points, bands at 4 k-points): 21 to 23 s each on 4 vCPUs (AMD EPYC).", "Together these used 2.3 vCPU-hours."]}}